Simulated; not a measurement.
{"formula": "Zr2Ti2N3", "space_group": "C2/m", "property": "surface energy and work function", "of": {"face": "(0 0 1)", "termination": "Ti, with N at 0.50 Å beneath it as cut"}, "method": {"name": "r²SCAN on a slab", "program": "dft", "known_error": "In our r²SCAN tests, work functions were 0.2 eV too low on average and up to 0.7 (37 faces of 16 crystals), and five elements' mean surface energies within 21% of measurement; compounds' are untested."}, "notes": ["The surface stress is rough: in our test on one face of a metal, it went from 0.8 to 1.9 N/m with the mesh and the thickness.", "The cut breaks 23.7 Zr–Ti (3.14 Å), 11.8 Ti–N (2.08 Å) and 11.8 Ti–Ti (2.86 Å) bonds per nm², for the two new faces together.", "The slab is bare and stoichiometric. A learned potential (PET-OMat) chose its cut and starting positions, from which r²SCAN relaxed it. A reconstruction may have been missed, and no other thickness was tried."], "values": {"surface_energy_J_per_m2": 2.12, "work_function_eV": 3.54, "tensile_surface_stress_averaged_over_directions_N_per_m": 1.9, "outer_atoms_move_out_from_slab_middle_A": {"Ti": -0.1}}, "structure": {"cell": {"a": 10.708, "b": 3.157, "c": 5.309, "beta": 106.19}, "sites": [["Zr", "4i", 0.3843, 0, 0.1552], ["Ti", "4i", 0.1437, 0, 0.3518], ["N", "2a", 0, 0, 0], ["N", "4i", 0.2485, 0, 0.7461]], "relaxed_in": "r²SCAN", "starting_structure": "a calculated one from the Alexandria database", "slab": {"atoms": 21, "thickness_A": 15.3, "surface_cell": {"a": 3.16, "b": 5.58, "gamma": 73.6}}}, "ground_state": {"method": "r²SCAN", "program": "dft", "energy_above_hull_meV_per_atom": 0, "magnetic_order": "none"}, "run_times": {"this_property": ["The learned potential PET-OMat, first guess at the structure, which DFT may not use (7 atoms): 8 s on 4 vCPUs (Intel Xeon).", "The learned potential PET-OMat, screening and relaxations of candidate slabs, 3 runs (at most 112 atoms): from 23 s (1 face) to 3.5 min (16 faces) on 16 vCPUs, summing to 4.5 min.", "r²SCAN relaxation in a fixed cell, 4 runs (cell with vacuum, 6 steps): from 35 s (21 atoms, 84 k-points) to 2.0 min (42 atoms, 48 k-points) on 16 vCPUs, summing to 3.8 min.", "r²SCAN single point (35 atoms, 81 k-points, cell with vacuum): 4 s on one H100 GPU.", "r²SCAN single point, 2 runs (7 atoms): 42 s (2,340 k-points) and 83 s (2,349 k-points) on 4 vCPUs.", "r²SCAN single point, 5 runs: from 41 s (21 atoms, 198 k-points, cell with vacuum) to 99 s (42 atoms, 108 k-points, cell with vacuum) on 16 vCPUs (Intel Xeon), summing to 5.1 min.", "Together these used 3.7 vCPU-hours and 4 s of an H100.", "These runs were for 4 cuts of its faces together."]}}